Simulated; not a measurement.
{"formula": "YPt2Al", "space_group": "Pnma", "property": "plasma frequency and Fermi velocity", "method": {"name": "r²SCAN", "program": "The DFT code and BoltzTraP2 26.3.1", "known_error": "In our tests on 28 metals, its plasma frequencies missed the measured ones by 13% in the median and were mostly too high, most of all in the magnets Fe and FeSn, at 1.7 and 2.6 times the measured."}, "notes": ["BoltzTraP2 interpolated the bands from 833 irreducible k-points. The sums over the Fermi surface are at 300 K, without spin–orbit coupling. The plasma frequency is Drude's, unscreened. All electrons are taken to have one mean free path λ, which isn't calculated. Correlations that make electrons heavier are left out."], "caution": "The crystal's structure or ground state is in some doubt; see the notes after the results.", "values": {"plasma_frequency_eV": 3.47, "rms_fermi_velocity_1e5_m_per_s": 4.08, "resistivity_times_mean_free_path_1e-16_ohm_m2": 18.0, "lowest_plasma_frequency_eV": 2.87, "highest_plasma_frequency_eV": 4.16, "resistivity_times_mean_free_path_along_best_axis_1e-16_ohm_m2": 12.4, "resistivity_times_mean_free_path_along_worst_axis_1e-16_ohm_m2": 27.5}, "structure": {"cell": {"a": 7.252, "b": 7.034, "c": 5.704}, "sites": [["Y", "4c", 0.0256, 0.25, 0.1486], ["Pt", "8d", 0.1843, 0.0513, 0.5865], ["Al", "4c", 0.3847, 0.25, 0.8553]], "relaxed_in": "r²SCAN", "starting_structure": "a calculated one from the Alexandria database"}, "ground_state": {"method": "r²SCAN", "program": "dft", "energy_above_hull_meV_per_atom": 40, "magnetic_order": "none"}, "notes_on_the_results": {"notes": ["The plasma frequency is 4.16 eV along b, 3.26 along c and 2.87 along a, with a root mean square of 3.47. On their own k-mesh, these sums have 0.50 states per eV and atom at the Fermi level.", "The resistivity times λ is 12.4 × 10⁻¹⁶ Ω m² along b, 20.3 along c and 27.5 along a, with a harmonic mean of 18.0.", "The remaining notes are on the crystal's structure and ground state.", "Another structure of this formula, one built by analogy with a form of YPd₂Al, in space group P6_3/mmc, lies 21 meV per atom below the crystal."]}, "run_times": {"this_property": ["r²SCAN single point with band energies, 7 runs (16 atoms, 160 k-points): from 12 s (bands at 325 k-points) to 61 s (bands at 320 k-points) on 16 vCPUs, summing to 3.6 min.", "BoltzTraP2, band interpolation and Boltzmann transport, 4 runs (16 atoms): from 2 s (7 bands, 54 irreducible k-points) to 5 s (7 bands, 833 irreducible k-points) on 4 vCPUs (AMD EPYC), summing to 13 s.", "Together these used 59 vCPU-minutes."]}}